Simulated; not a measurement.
{"formula": "Mg2Rh5B2Sb", "space_group": "P4/mbm", "property": "Bader charges", "method": {"name": "r²SCAN, with Bader's analysis of the density", "program": "our DFT code", "known_error": "In our tests on over 100 crystals, our DFT code's and VASP's mean charges of an element differed by 0.01 e in the median, and by about 0.3 e at most, in perchlorates, where our DFT code's match a calculation with all the electrons."}, "notes": ["A Bader charge is not an oxidation state: in a salt it's usually smaller, and in an alloy it also counts how the atoms share the space.", "Our own script averages the atoms' charges, and gives any maximum of the density on a bond between two like atoms of a non-metal or metalloid to those atoms.", "Electrons between the atoms, as in an electride, count as an atom's unless the density has a maximum there.", "The values leave out spin–orbit coupling."], "values": {"mean_charges_e": {"Mg": 1.64, "Rh": -0.71, "B": -0.06, "Sb": 0.39}, "mean_basin_volumes_Å3": {"Mg": 5.5, "Rh": 18.4, "B": 7.7, "Sb": 16.8}}, "structure": {"cell": {"a": 9.494, "c": 2.995}, "sites": [["Mg", "4g", 0.1743, 0.6743, 0], ["Rh", "2c", 0, 0.5, 0.5], ["Rh", "8j", 0.0734, 0.2211, 0.5], ["B", "4g", 0.3779, 0.8779, 0], ["Sb", "2a", 0, 0, 0]], "relaxed_in": "r²SCAN", "starting_structure": "a calculated one from the Alexandria database"}, "ground_state": {"method": "r²SCAN", "program": "our DFT code", "energy_above_hull_meV_per_atom": 0, "magnetic_order": "none"}, "run_times": {"this_property": ["Our DFT code, r²SCAN single point with Bader charges (20 atoms, 324 k-points): 28 s on 16 vCPUs (AMD EPYC)."]}}